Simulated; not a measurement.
{"series": "Al0.75Sc0.25N with n C on anion sites and n O on anion sites, in a cell of 48 formula units, stress-free", "what_changes": "the number n", "about": "These values are gathered from the members' own records, and the series may have further members that aren't given here. A pair of members is compared in the methods that have both. The methods disagree on it if two put it in opposite orders, each by more than any stated margin, and it's otherwise too close to tell if one is within that margin. Signs are counted likewise. A percentage is null where the mean size is within the margin. Agreement between methods doesn't show that they're right.", "quantities": [{"quantity": "the rock salt phase's energy over the wurtzite phase's, in meV per formula unit", "methods_and_checks": ["DFT, from structures that the learned potential PET-MAD proposed. Each semilocal functional has its own relaxations, and any other method is a single point on those of r²SCAN+rVV10. Rock salt's cations are always quasi-random. The nearest checks against measurements follow, for r²SCAN+rVV10. The dopant's share past which rock salt is lower than wurtzite, against where it first appears in films: 33% off on 4 values (mark 25%). This missed our marks. It's 49% against 35 to 40% in AlScN, 37% against 58% in ZnMgO, and 19% against 30% in AlCrN."], "members": [{"member": "n = 0 (Al36Sc12N48)", "r²SCAN+rVV10": 157.7, "r²SCAN": 202.4, "PBEsol": 74.5, "LDA": 53.4, "HSE06": 160.3}, {"member": "n = 1 (Al36Sc12CN46O)", "r²SCAN+rVV10": 167.2, "r²SCAN": 211.0, "PBEsol": 83.5, "LDA": 63.1, "HSE06": 170.4}, {"member": "n = 2 (Al36Sc12C2N44O2)", "r²SCAN+rVV10": 175.3, "r²SCAN": 218.3, "PBEsol": 91.2, "LDA": 71.8, "HSE06": 178.9}], "agreement": {"margin": 2.0, "all methods": {"on_each_member's_sign": {"agree": 3, "disagree": 0}, "on_each_pair's_order": {"agree": 3, "disagree": 0}}, "r²SCAN against r²SCAN+rVV10": {"on_each_member's_sign": {"agree": 3, "disagree": 0}, "on_each_pair's_order": {"agree": 3, "disagree": 0}, "mean_difference": 43.8, "mean_absolute_difference_as_percent_of_the_mean_size": 26.3, "mean_absolute_difference_in_changes_between_members_as_percent_of_their_mean_size": 9.7}, "PBEsol against r²SCAN+rVV10": {"on_each_member's_sign": {"agree": 3, "disagree": 0}, "on_each_pair's_order": {"agree": 3, "disagree": 0}, "mean_difference": -83.7, "mean_absolute_difference_as_percent_of_the_mean_size": 50.2, "mean_absolute_difference_in_changes_between_members_as_percent_of_their_mean_size": 5.1}, "LDA against r²SCAN+rVV10": {"on_each_member's_sign": {"agree": 3, "disagree": 0}, "on_each_pair's_order": {"agree": 3, "disagree": 0}, "mean_difference": -104.0, "mean_absolute_difference_as_percent_of_the_mean_size": 62.4, "mean_absolute_difference_in_changes_between_members_as_percent_of_their_mean_size": 4.5}, "HSE06 against r²SCAN+rVV10": {"on_each_member's_sign": {"agree": 3, "disagree": 0}, "on_each_pair's_order": {"agree": 3, "disagree": 0}, "mean_difference": 3.13, "mean_absolute_difference_as_percent_of_the_mean_size": 1.9, "mean_absolute_difference_in_changes_between_members_as_percent_of_their_mean_size": 5.7}}}, {"quantity": "the wurtzite phase's gap, in eV", "methods_and_checks": ["DFT, from structures that the learned potential PET-MAD proposed. Each semilocal functional has its own relaxations, and any other method is a single point on those of r²SCAN+rVV10. The gap counts a defect's level. The nearest checks against measurements follow. The HSE06 gap, against AlScN, AlBN, AlYN and ZnMgO films: 12% off on 13 values (mark 10%); the changes are 39% off; 7 of 8 go the right way. This missed our marks."], "members": [{"member": "n = 0 (Al36Sc12N48)", "r²SCAN+rVV10": 3.93, "r²SCAN": 3.97, "PBEsol": 3.43, "LDA": 3.4, "HSE06": 4.81}, {"member": "n = 1 (Al36Sc12CN46O)", "r²SCAN+rVV10": 3.04, "r²SCAN": 3.07, "PBEsol": 2.62, "LDA": 2.56, "HSE06": 3.88}, {"member": "n = 2 (Al36Sc12C2N44O2)", "r²SCAN+rVV10": 2.93, "r²SCAN": 2.96, "PBEsol": 2.53, "LDA": 2.48, "HSE06": 3.72}], "agreement": {"margin": 0.03, "all methods": {"on_each_member's_sign": {"agree": 3, "disagree": 0}, "on_each_pair's_order": {"agree": 3, "disagree": 0}}, "r²SCAN against r²SCAN+rVV10": {"on_each_member's_sign": {"agree": 3, "disagree": 0}, "on_each_pair's_order": {"agree": 3, "disagree": 0}, "mean_difference": 0.0333, "mean_absolute_difference_as_percent_of_the_mean_size": 1.0, "mean_absolute_difference_in_changes_between_members_as_percent_of_their_mean_size": 1.0}, "PBEsol against r²SCAN+rVV10": {"on_each_member's_sign": {"agree": 3, "disagree": 0}, "on_each_pair's_order": {"agree": 3, "disagree": 0}, "mean_difference": -0.44, "mean_absolute_difference_as_percent_of_the_mean_size": 13.3, "mean_absolute_difference_in_changes_between_members_as_percent_of_their_mean_size": 10.0}, "LDA against r²SCAN+rVV10": {"on_each_member's_sign": {"agree": 3, "disagree": 0}, "on_each_pair's_order": {"agree": 3, "disagree": 0}, "mean_difference": -0.487, "mean_absolute_difference_as_percent_of_the_mean_size": 14.7, "mean_absolute_difference_in_changes_between_members_as_percent_of_their_mean_size": 8.0}, "HSE06 against r²SCAN+rVV10": {"on_each_member's_sign": {"agree": 3, "disagree": 0}, "on_each_pair's_order": {"agree": 3, "disagree": 0}, "mean_difference": 0.837, "mean_absolute_difference_as_percent_of_the_mean_size": 25.4, "mean_absolute_difference_in_changes_between_members_as_percent_of_their_mean_size": 9.0}}}, {"quantity": "the barrier to uniform reversal by the layered hexagonal structure, in meV per formula unit", "methods_and_checks": ["DFT, from structures that the learned potential PET-MAD proposed. Each semilocal functional has its own relaxations, and any other method is a single point on those of r²SCAN+rVV10. A barrier is its top over the starting state, so it leaves out the larger climb from any lower structure on the way. Barriers have no measured values. The nearest checks against measurements follow, for r²SCAN+rVV10. The steepest slope of a uniform reversal's energy against its polarisation, in stress-free cells, against alloy films' coercive fields: 4.0 times as large on 9 values (mark 50%). This missed our marks. In clamped AlScN it's 6 times. Films switch by nuclei and moving walls. That slope's relative changes, against those of coercive fields: the changes are 39% off; 12 of 14 go the right way. This met our marks."], "members": [{"member": "n = 0 (Al36Sc12N48)", "r²SCAN+rVV10": 117.4, "r²SCAN": 126.8, "PBEsol": 85.4, "LDA": 79.8, "HSE06": 115.3}, {"member": "n = 1 (Al36Sc12CN46O)", "r²SCAN+rVV10": 115.4, "r²SCAN": 124.7, "PBEsol": 83.1, "LDA": 77.7, "HSE06": 113.3}, {"member": "n = 2 (Al36Sc12C2N44O2)", "r²SCAN+rVV10": 114.1, "r²SCAN": 123.2, "PBEsol": 81.5, "LDA": 76.1, "HSE06": 112.0}], "agreement": {"margin": 2.0, "all methods": {"on_each_member's_sign": {"agree": 3, "disagree": 0}, "on_each_pair's_order": {"agree": 1, "disagree": 0, "too_close_to_tell": 2}}, "r²SCAN against r²SCAN+rVV10": {"on_each_member's_sign": {"agree": 3, "disagree": 0}, "on_each_pair's_order": {"agree": 1, "disagree": 0, "too_close_to_tell": 2}, "mean_difference": 9.27, "mean_absolute_difference_as_percent_of_the_mean_size": 8.0, "mean_absolute_difference_in_changes_between_members_as_percent_of_their_mean_size": 9.1}, "PBEsol against r²SCAN+rVV10": {"on_each_member's_sign": {"agree": 3, "disagree": 0}, "on_each_pair's_order": {"agree": 1, "disagree": 0, "too_close_to_tell": 2}, "mean_difference": -32.3, "mean_absolute_difference_as_percent_of_the_mean_size": 27.9, "mean_absolute_difference_in_changes_between_members_as_percent_of_their_mean_size": 18.2}, "LDA against r²SCAN+rVV10": {"on_each_member's_sign": {"agree": 3, "disagree": 0}, "on_each_pair's_order": {"agree": 1, "disagree": 0, "too_close_to_tell": 2}, "mean_difference": -37.8, "mean_absolute_difference_as_percent_of_the_mean_size": 32.7, "mean_absolute_difference_in_changes_between_members_as_percent_of_their_mean_size": 12.1}, "HSE06 against r²SCAN+rVV10": {"on_each_member's_sign": {"agree": 3, "disagree": 0}, "on_each_pair's_order": {"agree": 1, "disagree": 0, "too_close_to_tell": 2}, "mean_difference": -2.1, "mean_absolute_difference_as_percent_of_the_mean_size": 1.8, "mean_absolute_difference_in_changes_between_members_as_percent_of_their_mean_size": 0.0}}}, {"quantity": "the barrier on the lowest free path found, in meV per formula unit", "methods_and_checks": ["DFT, from structures that the learned potential PET-MAD proposed. Each semilocal functional has its own relaxations, and any other method is a single point on those of r²SCAN+rVV10. A barrier is its top over the starting state, so it leaves out the larger climb from any lower structure on the way. On a free path the rows of atoms needn't reverse in step, so its barrier depends on the cell's size. The main method is r²SCAN+rVV10. The other methods have only the saddle that is highest in the main one. Barriers have no measured values. The nearest checks against measurements follow, for r²SCAN+rVV10. The steepest slope of a uniform reversal's energy against its polarisation, in stress-free cells, against alloy films' coercive fields: 4.0 times as large on 9 values (mark 50%). This missed our marks. In clamped AlScN it's 6 times. Films switch by nuclei and moving walls. That slope's relative changes, against those of coercive fields: the changes are 39% off; 12 of 14 go the right way. This met our marks."], "members": [{"member": "n = 0 (Al36Sc12N48)", "r²SCAN+rVV10": 75.2, "r²SCAN": 73.2, "PBEsol": 71.4, "LDA": 73.4, "HSE06": 72.3}, {"member": "n = 1 (Al36Sc12CN46O)", "r²SCAN+rVV10": 69.0, "r²SCAN": 66.9, "PBEsol": 64.7, "LDA": 66.5, "HSE06": 65.7}, {"member": "n = 2 (Al36Sc12C2N44O2)", "r²SCAN+rVV10": 63.6, "r²SCAN": 61.9, "PBEsol": 60.5, "LDA": 61.7, "HSE06": 60.8}], "agreement": {"margin": 2.0, "all methods": {"on_each_member's_sign": {"agree": 3, "disagree": 0}, "on_each_pair's_order": {"agree": 3, "disagree": 0}}, "r²SCAN against r²SCAN+rVV10": {"on_each_member's_sign": {"agree": 3, "disagree": 0}, "on_each_pair's_order": {"agree": 3, "disagree": 0}, "mean_difference": -1.93, "mean_absolute_difference_as_percent_of_the_mean_size": 2.8, "mean_absolute_difference_in_changes_between_members_as_percent_of_their_mean_size": 3.4}, "PBEsol against r²SCAN+rVV10": {"on_each_member's_sign": {"agree": 3, "disagree": 0}, "on_each_pair's_order": {"agree": 3, "disagree": 0}, "mean_difference": -3.73, "mean_absolute_difference_as_percent_of_the_mean_size": 5.4, "mean_absolute_difference_in_changes_between_members_as_percent_of_their_mean_size": 10.3}, "LDA against r²SCAN+rVV10": {"on_each_member's_sign": {"agree": 3, "disagree": 0}, "on_each_pair's_order": {"agree": 3, "disagree": 0}, "mean_difference": -2.07, "mean_absolute_difference_as_percent_of_the_mean_size": 3.0, "mean_absolute_difference_in_changes_between_members_as_percent_of_their_mean_size": 6.0}, "HSE06 against r²SCAN+rVV10": {"on_each_member's_sign": {"agree": 3, "disagree": 0}, "on_each_pair's_order": {"agree": 3, "disagree": 0}, "mean_difference": -3.0, "mean_absolute_difference_as_percent_of_the_mean_size": 4.3, "mean_absolute_difference_in_changes_between_members_as_percent_of_their_mean_size": 4.3}}}, {"quantity": "the polarisation that reverses by the layered hexagonal structure, in μC/cm²", "methods_and_checks": ["DFT, from structures that the learned potential PET-MAD proposed. Each semilocal functional has its own relaxations, and any other method is a single point on those of r²SCAN+rVV10. The nearest checks against measurements follow, for r²SCAN+rVV10. The polarisation, against the remanent one of AlScN, AlBN, AlYN, AlGdN, GaScN and ZnMgO films: 7% off on 15 values (mark 10%); the changes are 37% off; 6 of 6 go the right way. This met our marks."], "members": [{"member": "n = 0 (Al36Sc12N48)", "r²SCAN+rVV10": 116.9, "r²SCAN": 117.3, "PBEsol": 115.6, "LDA": 116.6}, {"member": "n = 1 (Al36Sc12CN46O)", "r²SCAN+rVV10": 113.0, "r²SCAN": 113.5, "PBEsol": 111.4, "LDA": 112.3}, {"member": "n = 2 (Al36Sc12C2N44O2)", "r²SCAN+rVV10": 109.8, "r²SCAN": 110.3, "PBEsol": 108.0, "LDA": 108.7}], "agreement": {"margin": 0.3, "all methods": {"on_each_member's_sign": {"agree": 3, "disagree": 0}, "on_each_pair's_order": {"agree": 3, "disagree": 0}}, "r²SCAN against r²SCAN+rVV10": {"on_each_member's_sign": {"agree": 3, "disagree": 0}, "on_each_pair's_order": {"agree": 3, "disagree": 0}, "mean_difference": 0.467, "mean_absolute_difference_as_percent_of_the_mean_size": 0.4, "mean_absolute_difference_in_changes_between_members_as_percent_of_their_mean_size": 1.4}, "PBEsol against r²SCAN+rVV10": {"on_each_member's_sign": {"agree": 3, "disagree": 0}, "on_each_pair's_order": {"agree": 3, "disagree": 0}, "mean_difference": -1.57, "mean_absolute_difference_as_percent_of_the_mean_size": 1.4, "mean_absolute_difference_in_changes_between_members_as_percent_of_their_mean_size": 7.0}, "LDA against r²SCAN+rVV10": {"on_each_member's_sign": {"agree": 3, "disagree": 0}, "on_each_pair's_order": {"agree": 3, "disagree": 0}, "mean_difference": -0.7, "mean_absolute_difference_as_percent_of_the_mean_size": 0.6, "mean_absolute_difference_in_changes_between_members_as_percent_of_their_mean_size": 11.3}}}]}